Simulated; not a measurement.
{"film": "amorphous In–Ga–Zn oxide (In:Ga:Zn = 2:3:1)", "defect": "two H in an oxygen vacancy", "method": "Plane-wave PAW DFT in VASP 6.6.1, with the potentials In_d, Ga_d_GW, Zn, O and H, at 450 eV, in a periodic amorphous cell of about 72 metal atoms, made self-consistent at the one k-point (¼, ¼, ¼). Each run begins with a rough one in PBEsol, which in a charged cell gives a BRMIX warning, as it starts from neutral atoms. Every run is a single point at a structure that r²SCAN relaxed in our DFT code, in a cell that a learned potential had quenched. A defect's structure is a minimum from a search about one site. It needn't be the lowest there, nor its charge the stable one. The cell has one defect for about 100 O, and a uniform background cancels any charge. Its O are matched to the perfect film's by the least movement, which also names any vacant site, and a distance from the defect is from the nearest of that site and its H. r²SCAN and LAK are meta-GGAs, and HSE06 is a screened hybrid. A shift is a core electron's binding energy, as XPS sees it, less its element's mean in the perfect cell. An initial-state shift has no hole, and is that of the depth of r²SCAN's 1s level, for the metals too. A shift with the hole comes from the cost in total energy of taking an electron from one atom's O 1s, In 3d, Ga 2p or Zn 2p shell and out of the cell, while the valence electrons relax, without spin, and the atoms and the other core electrons are held. That cost less the 1s level's depth is set against its mean over eight O, or two atoms of that metal, drawn at random from the perfect cell, and the difference is added to the initial-state shift. A defect's cell is aligned with the perfect one on the levels of the half of the atoms that lie furthest from the defect. The atoms described are any hydroxyl's O, the nearest metal to any H on metal and, where electrons are trapped, the nearby metal or pair of metals whose spheres gain most s electrons in r²SCAN. Beside an H, those must also match the metals that hold the electrons in our DFT code. If that leaves no O or no metal, the most changed one is added, which is that within 4 Å whose 1s level the defect moves most, up or down. In, Ga and Zn count as bonded to O within 2.65, 2.35 and 2.5 Å, and to H within 2.45, 2.2 and 2.25, and H to O within 1.3.", "film's_making": "The film is modelled by 8 cubic, periodic and stoichiometric cells of 174 atoms, with no surface and no hydrogen of their own. A learned potential cooled each from a melt, at 10 K/ps from 1,900 to 700 K, at no pressure. r²SCAN relaxed the cells to zero pressure, though a cube keeps a shear stress of about 1 GPa, and aged them: it put a vacancy (neutral, and +2) or a proton at each O, or a hydride beside each metal atom, relaxed, undid that and relaxed again, and kept any form that was over 0.04 eV lower with no O–O or metal–metal bond. A wider search can still find lower ones. A sputtered or ALD film isn't made so, and its structure may differ.", "known_errors": "An initial-state shift can have the wrong sign beside a defect: in our first 450 or so defects, r²SCAN's hole added 0.4 to 1.0 eV at a hydroxyl, and took 0.3 to 1.0 eV from a metal with trapped electrons, 0.2 ± 0.1 from a hydride's metal and 0.1 ± 0.2 from an O beside a vacancy. Beside a charged defect that was alone, with no free carriers, the shifts would be roughly 0.2 eV higher for each positive charge and lower for each negative one, which can be 100% of them, and that isn't added. The few drawn atoms leave the zero of the shifts with a hole unsure by about 0.04 eV, or 8% of a shift of 0.5 eV. In five defects' cells, a cutoff of 600 eV or four k-points moved r²SCAN's shifts by at most 0.01 eV, or 2% of their mean size. Between gases, such shifts were within about 5% of those of PySCF with all electrons, though each metal had only two or three gases. No larger cell was tried, and no second code has repeated a film.", "lab_check": "Against hydroxyls' measured O 1s shifts in eight crystalline hydroxides and oxyhydroxides, r²SCAN's were 14% (0.16 eV) off on average, mostly too small, which passes our bar of 25%. LAK's and HSE06's were 12% off. In amorphous InGaZnO₄, ZnGa₂O₄ and ZnAl₂O₄, seven separations of O 1s from a metal's line, less the same in that metal's own oxide, were 92% (0.23 eV) off in r²SCAN, which misses that bar, though the sources themselves scatter by 0.1 to 0.3 eV. The shifts of metal–metal bonds in GaSe and InSe had the right sign and were 33% too small, but are too few for a test. No shift at a vacancy or a hydride was checked.", "series": "XPS shifts: pairs of H in oxygen vacancies in amorphous In–Ga–Zn oxide (In:Ga:Zn = 2:3:1)", "cell": {"name": "cell 6, site 72", "atoms_with_no_defect": "In24 Ga36 Zn12 O102", "side_Å": 13.13, "film's_density_g/cm³": 5.81}, "charge": "0", "hydrogen_is": "two H on metals", "metals_about_the_vacant_site_in_the_perfect_film": "InGa2", "atoms_within_4_Å_of_the_defect_or_described_below,_by_their_numbers_in_this_cell,_xyz_in_Å": "the vacant site: -1.23 -1.19 -1.16; H 173: 0.00 0.00 0.00; H 174: -1.35 -1.45 -1.48; Ga 46: -1.58 -0.58 -2.81; In 20: 1.43 0.60 0.98; In 16: 0.76 -1.86 -0.61; O 85: -0.83 -2.73 0.65; Ga 54: -2.65 -2.72 0.12; O 140: 2.18 -0.31 -1.17; O 147: -0.94 -0.15 2.41; O 159: 1.30 -1.49 1.69; O 116: -2.17 1.10 -2.33; O 149: -3.07 -1.25 -3.68; O 166: 0.37 2.05 -1.89; O 151: 1.01 -2.58 -2.57; O 114: -3.52 -3.29 -1.36; O 78: -0.08 -0.59 -3.89; Ga 47: -4.28 -2.01 -2.48; Ga 42: -0.47 -1.97 2.49; O 167: 1.82 2.72 0.53; O 142: -3.82 -1.61 1.02; O 143: -4.66 -0.41 -1.60; O 162: 1.26 1.43 2.96; In 15: 1.51 0.94 -3.19; Ga 43: 0.96 3.46 -0.89; Ga 41: -1.46 2.80 -2.04; Ga 32: 0.99 -2.26 -4.37; O 139: 3.61 0.84 1.08", "atoms": [{"line": "O 1s of atom 140", "is": "the most changed O within 4 Å", "neighbours_(and_how_many_O_each_metal_has)": "Ga at 1.84 Å (4 O), In at 2.17 Å (5 O), In at 2.45 Å (5 O), In at 2.47 Å (6 O)", "from_the_defect_Å": 2.49, "in_the_perfect_film": "Ga at 1.89 Å (4 O), In at 2.18 Å (6 O), In at 2.19 Å (5 O)", "moved_from_there_Å": 0.3, "initial-state_shift_in_r²SCAN_eV": -0.16, "of_which_the_change_from_the_perfect_film_eV": -0.46, "shift_with_the_hole_eV": {"r²SCAN": -0.4, "LAK": -0.4, "HSE06": -0.44}}, {"line": "In 3d of atom 20", "is": "the nearest metal to an H on metal", "neighbours": "O at 2.15, 2.20, 2.21, 2.21 and 2.45 Å; H at 1.83 Å; nearest metal In at 3.00 Å", "from_the_defect_Å": 1.83, "in_the_perfect_film": "O at 2.11, 2.13, 2.13, 2.18 and 2.19 Å; nearest metal Ga at 2.95 Å", "moved_from_there_Å": 0.31, "initial-state_shift_in_r²SCAN_eV": 0.29, "of_which_the_change_from_the_perfect_film_eV": -0.33, "shift_with_the_hole_eV": {"r²SCAN": 0.14, "LAK": 0.15, "HSE06": 0.12}}, {"line": "Ga 2p of atom 46", "is": "the nearest metal to an H on metal", "neighbours": "O at 1.84, 1.85 and 1.85 Å; H at 1.61 Å; nearest metal Ga at 3.08 Å", "from_the_defect_Å": 1.61, "in_the_perfect_film": "O at 1.83, 1.84, 1.85 and 1.85 Å; nearest metal Ga at 3.14 Å", "moved_from_there_Å": 0.08, "initial-state_shift_in_r²SCAN_eV": -0.02, "of_which_the_change_from_the_perfect_film_eV": 0.2, "shift_with_the_hole_eV": {"r²SCAN": -0.19, "LAK": -0.22, "HSE06": -0.22}}], "other_atoms_within_4_Å": {"columns": "the atom (and its neighbours), its distance from the defect in Å, its initial-state shift in r²SCAN, and the change in that from the perfect film, in eV", "rows": ["In 16 (5 O and 2 H, was 6 O) 2.10 0.44 0.29", "O 85 (InGa2Zn) 2.41 1.41 0.32", "Ga 54 (4 O) 2.42 0.80 0.36", "O 147 (InGa2) 2.59 0.02 -0.12", "O 159 (In2Ga2) 2.60 0.10 -0.35", "O 116 (InGa2) 2.74 -0.23 0.03", "O 149 (Ga3) 2.80 -0.07 -0.06", "O 166 (InGa2) 2.81 -0.37 -0.15", "O 151 (InGa2) 2.84 -0.66 0.12", "O 114 (InGa2) 2.84 0.20 -0.06", "O 78 (In2Ga2) 2.86 -0.12 0.01", "Ga 47 (4 O) 3.14 -0.06 -0.17", "Ga 42 (5 O) 3.21 0.57 0.07", "O 167 (InGa2) 3.32 0.41 -0.11", "O 142 (InGa2) 3.41 0.49 0.12", "O 143 (InGa2) 3.47 -0.22 0.01", "O 162 (In2GaZn) 3.52 0.22 -0.12", "In 15 (6 O, was 5 O) 3.65 -0.18 -0.17", "Ga 43 (4 O) 3.70 -0.05 -0.09", "Ga 41 (5 O) 3.75 -0.49 -0.03", "Ga 32 (5 O) 3.81 -0.38 0.02", "O 139 (In2Ga) 3.86 -0.03 -0.11"]}, "initial-state_shifts_in_r²SCAN_of_the_cell's_101_O": {"mean_change_from_the_perfect_film_of_the_15_within_4_Å_eV": -0.06, "greatest_eV": {"here": 1.41, "at_the_same_sites_in_the_perfect_film": 1.09}, "number_over_+0.8_eV": {"here": 2, "at_the_same_sites_in_the_perfect_film": 1}}, "mean_seconds_for_one_hole_on_16_vCPUs,_with_the_last_two_starting_from_r²SCAN's_orbitals": {"the start in PBEsol": 248, "r²SCAN": 461, "LAK": 562, "HSE06": 2900}, "run_times": ["r²SCAN ground state, with core levels and field gradients, in VASP, 2 runs (174 to 175 atoms): 623 to 817 s each on 16 vCPUs (Intel Xeon).", "single points with a core hole in r²SCAN, then LAK, then HSE06, in VASP, 3 runs (175 atoms): 3,923 to 4,545 s each on 16 vCPUs (AMD EPYC, Intel Xeon).", "LAK ground state, with core levels and field gradients, in VASP (175 atoms): 863 s on 16 vCPUs (AMD EPYC).", "HSE06 ground state, with core levels and field gradients, in VASP (175 atoms): 3,542 s on 16 vCPUs (AMD EPYC)."]}